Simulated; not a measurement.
{"formula": "VFe2Ni", "space_group": "P4/mmm", "property": "magnetic ground state among collinear orders", "method": {"name": "r²SCAN", "program": "dft", "known_error": "On metals of V to Ni other than oxides and halides in our tests, it told rightly whether a magnet has a net moment or is an antiferromagnet in 82 of 96, made strong magnets' net moments 14% too large on average, and gave moments to 13 of 22 that have no magnetic order. Its competing phases and elements may have used any of our builds. Put on one zero, their energies agreed within 0.13 meV per atom in nine of ten, but about one magnetic run in fifty ended in another state."}, "notes": ["The moments are spins alone, and a site's is that within a sphere whose radius is about 0.4 of its atom's shortest bond.", "Moments that are too large can reverse the polarisation's sign, as they do in iron.", "r²SCAN puts the magnetic metals Cr, Fe and Co too low in energy beside many of their compounds, so one that has been made can seem unstable, most of all where that element is among its competing phases.", "In our tests r²SCAN made most magnetic metals' net moments too large, a few by over half. A weak moment can be several times too large, and even a large one may not be real."], "caution": "Some of these results are doubtful; see the notes after them.", "structure": {"cell": {"a": 3.603, "c": 3.58}, "sites": [["V", "1a", 0, 0, 0], ["Fe", "2e", 0, 0.5, 0.5], ["Ni", "1c", 0.5, 0.5, 0]], "relaxed_in": "r²SCAN", "starting_structure": "a calculated one from the Alexandria database"}, "values": {"magnetic_order": "ferrimagnetic", "kind_of_order_is_decided_in_this_method": true, "net_moment_μB_per_formula_unit": 2.82, "magnetisation_T": 0.71, "site_moments_μB": {"V": -1.7, "Fe": 2.45, "Ni": 0.13}, "spin_polarisation_at_fermi_level_percent": -88, "list_of_orders": [{"order": "the ground state's order (spins opposed in all of the Fe–V pairs at 2.54 Å, none of the Fe–Fe pairs at 2.55 Å and none at 3.58 Å)", "energy_meV_per_magnetic_atom": 0}, {"order": "spins opposed in 3/4 of the Fe–V pairs at 2.54 Å, half of the Fe–Fe pairs at 2.55 Å and none at 3.58 Å (0.9 μB on V)", "energy_meV_per_magnetic_atom": 183}, {"order": "spins opposed in none of the Fe–Fe pairs at 2.55 Å and all at 3.58 Å (no moment on V)", "energy_meV_per_magnetic_atom": 222}]}, "ground_state": {"method": "r²SCAN", "program": "dft", "energy_above_hull_meV_per_atom": 55}, "notes_on_the_results": {"notes": ["By their coarse meshes of k-points, the list's energies can be several meV off.", "The polarisation is averaged over about 0.1 eV, and is negative since it favours the minority spin.", "Learned potentials relaxed some other structures of this formula and put them higher, and DFT didn't calculate them, so one may still be lower.", "Spins are opposed in all of the Fe–V pairs at 2.54 Å and in none of the Fe–Fe pairs at 2.55 Å.", "This is the lowest state found from ten collinear starts. The list's distances and energies, per V or Fe atom, are from rougher runs with fewer k-points, on the structure relaxed from parallel spins. Some spins of a parallel start turned over by themselves, so there is no relaxed parallel state to compare with. The list leaves out further states, from +225 up."]}}